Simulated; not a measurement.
{"formula": "V2ReRu", "space_group": "P4/mmm", "property": "Mössbauer parameters", "of": {"nucleus": "99Ru"}, "method": {"name": "r²SCAN", "program": "dft", "known_error": "In our tests its isomer shifts missed 11 measured ones by 0.06 mm/s on average, of a range of 1.9."}, "notes": ["The parameters are for atoms at rest. Velocities are for the γ ray of 89.4 keV. The coupling is eQVzz, for the excited level's tabulated quadrupole moment Q of +231 mb (Stone, IAEA, INDC(NDS)-0833, 2021).", "The hyperfine field rests on the calculated magnetic order, leaves out its orbital and dipolar parts, which can be as large, and isn't given as a value. In our tests on two oxides, with parallel spins, it was 0.9 and 2.9 times the measured one.", "The isomer shift is against Ru metal, from the density at the nucleus by a straight line that is fitted to the measured shifts of 11 sites. Four of those are complex ions, which we calculated in salts of our own choice. We haven't compared this nucleus's calculated couplings with measured ones.", "Spin–orbit coupling is left out, which can move the gradients at and beside Re. In our tests it moved some heavy elements' by next to nothing, and Bi's in Bi₂Se₃ by over half.", "The gradients are those of the magnetic state, whose order, uneven filling of the orbitals or slight distortion can give a site a gradient or an asymmetry that the structure's symmetry forbids."], "caution": "The crystal's structure or ground state is in some doubt; see the notes after the results.", "values": {"sites": {"Ru": {"isomer_shift_mm_per_s": 0.05, "quadrupole_coupling_mm_per_s": -0.13, "Vzz_1e21_V_per_m2": -1.61, "asymmetry": 0, "Vzz_axis": "along c", "contact_hyperfine_field_T": null}}}, "structure": {"cell": {"a": 3.005, "c": 6.025}, "sites": [["V", "2g", 0, 0, 0.247], ["Re", "1c", 0.5, 0.5, 0], ["Ru", "1d", 0.5, 0.5, 0.5]], "relaxed_in": "r²SCAN", "starting_structure": "a calculated one from the Open Quantum Materials Database"}, "ground_state": {"method": "r²SCAN", "program": "dft", "energy_above_hull_meV_per_atom": 5, "magnetic_order": "ferromagnetic", "kind_of_order_is_decided_in_this_method": false}, "notes_on_the_results": {"notes": ["At Ru the calculation gives a contact hyperfine field of −3.9 T, counted as positive along the crystal's net spin moment.", "By Löwdin's projections, Ru's d orbitals hold 7.34 electrons, and dxy + dx²−y² − (dxz + dyz)/2 − dz² is +0.02, with z along the axis of Vzz. These counts move charge from anions to cations, so they compare only between sites with like neighbours, and to about 0.03 electron. A positive imbalance makes Vzz more positive, but uneven p orbitals, which aren't counted, often outweigh it.", "The remaining notes are on the crystal's structure and ground state.", "The magnetic order is undecided, since the lowest states are too close to rank with confidence. DFT often gives a metal weak moments that the real one lacks, so this one's may not be real."]}, "run_times": {"this_property": ["r²SCAN single point with electric field gradients, 2 runs (4 atoms, spin-polarised): 36 s (7,056 k-points) and 92 s (17,576 k-points) on 16 vCPUs (Intel Xeon).", "r²SCAN single point (4 atoms, 3,872 k-points, spin-polarised): 1.8 min on 4 vCPUs (Intel Xeon).", "Together these used 41 vCPU-minutes."]}}